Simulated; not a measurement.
{"formula": "Fe3GaAs", "space_group": "P-6m2", "property": "electric field gradients and quadrupole couplings", "method": {"name": "r²SCAN", "program": "dft", "known_error": "In our tests on 74 crystals, none a known magnet or with a U, 83 quadrupole couplings lay typically 10% from the measured ones, but small ones can be far off, and in four salts with nearly degenerate d orbitals Fe's Mössbauer splittings were mostly 1.6 to 3 times too large."}, "notes": ["The gradients are for atoms at rest. Vzz is the tensor's principal value of largest size. A coupling is the size of eQVzz/h, for the isotope's tabulated quadrupole moment Q (Stone, IAEA, INDC(NDS)-0833, 2021). A site's number counts its element's sites in the structure's order.", "The gradients are those of the magnetic state, whose order, uneven filling of the orbitals or slight distortion can give a site a gradient or an asymmetry that the structure's symmetry forbids. Where it makes a site's atoms differ, the largest is given. An NQR line leaves out the hyperfine field of that order, which would split it.", "The remaining notes are on the crystal's structure and ground state.", "r²SCAN puts the magnetic metals Cr, Fe and Co too low in energy beside many of their compounds, so one that has been made can seem unstable, most of all where that element is among its competing phases.", "r²SCAN can give a metal moments that are too large, or that the real one lacks, and can choose the wrong order."], "caution": "Some of these results are doubtful; see the notes after them.", "structure": {"cell": {"a": 4.057, "c": 4.902}, "sites": [["Fe", "1a", 0, 0, 0], ["Fe", "2h", "1/3", "2/3", 0.249], ["Ga", "1e", "2/3", "1/3", 0], ["As", "1b", 0, 0, 0.5]], "relaxed_in": "r²SCAN", "starting_structure": "a calculated one from the Alexandria database"}, "values": {"sites": {"Fe1": {"Vzz_1e21_V_per_m2": 5.64, "asymmetry": 0.0}, "Fe2": {"Vzz_1e21_V_per_m2": -6.77, "asymmetry": 0.0}, "Ga": {"Vzz_1e21_V_per_m2": 17.6, "asymmetry": 0.0, "isotope": "69Ga", "quadrupole_coupling_size_MHz": 72.8, "highest_NQR_line_MHz": 36.4}, "As": {"Vzz_1e21_V_per_m2": -1.5, "asymmetry": 0.0, "Vzz_axis": "along c (towards a neighbouring Fe)", "isotope": "75As", "quadrupole_coupling_size_MHz": 11.3, "highest_NQR_line_MHz": 5.65}}}, "ground_state": {"method": "r²SCAN", "program": "dft", "energy_above_hull_meV_per_atom": 119, "magnetic_order": "ferromagnetic"}, "notes_on_the_results": {"notes": ["By Löwdin's projections, As's p orbital along the axis of Vzz holds 1.27 electrons, and the two across it 1.31 each on average. These counts move charge from anions to cations, so they compare only between sites with like neighbours, and to about 0.03 electron. In our tests an imbalance of under 0.2 electron followed the gradient poorly.", "At Fe1, Fe2 and Ga, a coarser mesh of k-points may change the gradient by up to a quarter, or by 0.04 × 10²¹ V/m² where it is small."]}, "run_times": {"this_property": ["r²SCAN single point with electric field gradients (5 atoms, 6,800 k-points, spin-polarised): 1.8 min on 16 vCPUs (AMD EPYC).", "r²SCAN single point with electric field gradients (5 atoms, 3,328 k-points, spin-polarised): 1.7 min on 4 vCPUs (AMD EPYC).", "r²SCAN single point (5 atoms, 1,440 k-points, spin-polarised): 65 s on 4 vCPUs (AMD EPYC).", "Together these used 40 vCPU-minutes."]}}